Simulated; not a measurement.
{"formula": "Ag2PdSnF8", "space_group": "P-1", "property": "Seebeck coefficient against doping and temperature", "of": {"carriers": "electrons"}, "method": {"name": "Boltzmann equation at a constant relaxation time, on HSE06's bands with spin–orbit coupling, as our own script fitted them to its levels and r²SCAN's", "program": "The DFT code and BoltzTraP2 26.3.1", "known_error": "In our only tests with gaps over 1 eV in r²SCAN, on three oxides and TiCoSb, whose gaps reach 2.2 eV, it fell short of all 14 measured coefficients, typically by a third."}, "notes": ["BoltzTraP2 interpolated the bands from 381 k-points that symmetry leaves distinct, and misses further points near the edges by about 1 meV.", "Each mass is that of one parabolic band with as many electrons and the same conductivity or Seebeck coefficient.", "The values without an axis are for grains of all orientations side by side. In so low a symmetry the axes are the conductivity's principal ones, which are found anew at each doping and temperature.", "While one sign of carrier conducts, the coefficient depends on how the relaxation time changes with energy, and not on its length. The second set of values has scattering in proportion to the density of states, which in doped crystals missed measurements by more, nearly always falling short, and sometimes had the wrong sign.", "The highest power factor is sought among the dopings of 10¹⁷ to 10²¹ per cm³ that give the coefficient the carriers' own sign, and leave the Fermi level within 0.5 eV of the gap.", "Doping only moves the Fermi level in the static crystal's bands, which is crude at 10²¹ per cm³. Phonon drag and polarons are left out, and whether the crystal can be so doped or so heated isn't calculated.", "The remaining notes are on the crystal's structure and ground state.", "r²SCAN puts Cu's and Ag's filled d levels too high, so such a compound's gap is typically 1 to 2 eV too narrow, and can close."], "structure": {"cell": {"a": 4.857, "b": 5.251, "c": 7.202, "alpha": 84.71, "beta": 87.82, "gamma": 85.19}, "sites": [["Ag", "2i", 0.4342, 0.5109, 0.7518], ["Pd", "1a", 0, 0, 0], ["Sn", "1b", 0, 0, 0.5], ["F", "2i", 0.1357, 0.1256, 0.7376], ["F", "2i", 0.1197, 0.2972, 0.3445], ["F", "2i", 0.3076, 0.7352, 1.0121], ["F", "2i", 0.3519, 0.7965, 0.461]], "relaxed_in": "r²SCAN", "starting_structure": "a calculated one from the Alexandria database"}, "values": {"net_doping_per_cm3": [1e+18, 1e+19, 1e+20, 1e+21], "seebeck_coefficient_microvolt_per_K": {"300 K": [-623, -428, -254, -115], "600 K": [-742, -543, -347, -158], "900 K": [-772, -574, -375, -176]}, "seebeck_coefficient_with_scattering_by_density_of_states_microvolt_per_K": {"300 K": [-483, -287, -106, -18], "600 K": [-625, -427, -233, -73], "900 K": [-696, -498, -302, -122]}, "seebeck_coefficient_by_axis_microvolt_per_K": {"best conducting": {"300 K": [-669, -474, -298, -134], "600 K": [-765, -567, -369, -172], "900 K": [-784, -586, -387, -185]}, "second": {"300 K": [-587, -390, -209, -84], "600 K": [-707, -508, -313, -133], "900 K": [-751, -552, -355, -160]}, "third": {"300 K": [-578, -382, -206, -71], "600 K": [-696, -498, -303, -118], "900 K": [-740, -542, -344, -148]}}, "conductivity_over_relaxation_time_1e18_per_ohm_m_s": {"300 K": [0.013, 0.13, 1.2, 8.2], "600 K": [0.0077, 0.076, 0.75, 6.3], "900 K": [0.0055, 0.055, 0.55, 4.8]}, "conductivity_over_relaxation_time_by_axis_1e18_per_ohm_m_s": {"best conducting": {"300 K": [0.019, 0.18, 1.8, 16], "600 K": [0.014, 0.14, 1.4, 13], "900 K": [0.011, 0.11, 1.1, 10]}, "second": {"300 K": [0.015, 0.14, 1.2, 5.7], "600 K": [0.0059, 0.059, 0.56, 4.1], "900 K": [0.0038, 0.037, 0.37, 3.0]}, "third": {"300 K": [0.0073, 0.071, 0.58, 2.8], "600 K": [0.0028, 0.028, 0.27, 1.8], "900 K": [0.0017, 0.017, 0.16, 1.3]}}, "fermi_level_above_the_conduction_band_bottom_eV": {"300 K": [-0.11, -0.05, 0.01, 0.09], "600 K": [-0.31, -0.2, -0.07, 0.06], "900 K": [-0.54, -0.36, -0.18, 0.01]}, "conductivity_mass_in_electron_masses": {"300 K": [2.1, 2.1, 2.4, 3.4], "600 K": [3.7, 3.7, 3.8, 4.5], "900 K": [5.1, 5.1, 5.2, 5.9]}, "seebeck_mass_in_electron_masses": {"300 K": [2.7, 2.8, 3.2, 4.3], "600 K": [3.4, 3.4, 3.4, 3.3], "900 K": [2.9, 2.9, 2.9, 2.6]}, "highest_power_factor_over_relaxation_time_1e10_W_per_m_K2_s": {"300 K": 12, "600 K": 16, "900 K": 15}, "doping_at_that_power_factor_per_cm3": {"300 K": 6e+20, "600 K": 7e+20, "900 K": 8e+20}, "seebeck_coefficient_at_that_power_factor_microvolt_per_K": {"300 K": -144, "600 K": -186, "900 K": -196}, "gap_of_these_bands_eV": 2.94}, "ground_state": {"method": "r²SCAN", "program": "dft", "energy_above_hull_meV_per_atom": 48, "magnetic_order": "none"}, "notes_on_the_results": {"notes": ["The bands are r²SCAN's, corrected by a fit to HSE06's own levels at 56 k-points. Near the edges the fit misses a point that is left out of it by about 10 meV, on average.", "The bands have a gap of 2.94 eV, against a gap of 1.31 eV in r²SCAN with spin–orbit coupling.", "Within 0.3 eV of their bottom, the conduction bands have minima at Γ (one valley) and at the zone-boundary point k = (0.5, 0.5, 0) (one valley, 0.07 eV higher). Here k is in the reciprocal axes of the conventional cell. Valleys with a barrier of under 15 meV between them count as one."]}, "run_times": {"this_property": ["r²SCAN+SOC single point with band energies, 6 runs (12 atoms, 60 k-points): from 16 s (bands at 9 k-points) to 51 s (bands at 101 k-points) on 16 vCPUs, summing to 3.1 min.", "Gaussian-process model of a hybrid's correction to the bands, 4 runs: 3 to 4 s each on 4 vCPUs (AMD EPYC), summing to 13 s.", "HSE06+SOC single point with band energies, 3 runs (12 atoms, 24 k-points, light settings): from 94 s (bands at 18 k-points) to 2.3 min (bands at 12 k-points) on 16 vCPUs (Intel Xeon), summing to 5.5 min.", "BoltzTraP2, band interpolation and Boltzmann transport (12 atoms, 10 bands, 381 irreducible k-points): 5 s on 4 vCPUs (AMD EPYC).", "BoltzTraP2, band interpolation and search for valleys (12 atoms, 10 bands, 381 irreducible k-points): 2 s on 4 vCPUs (AMD EPYC).", "Together these used 2.3 vCPU-hours."]}}